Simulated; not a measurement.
{"formula": "AgCd2AlO4", "space_group": "I-42m", "property": "point defect", "of": {"defect": "N on O's site"}, "method": {"name": "DD-RSH-CAM supercell at one k-point, with the atoms held where r²SCAN left them after a search in PBEsol, and corrected for its size", "program": "VASP 6.6.1, with our DFT code for the band gap and the permittivities, and pydefect 0.10.1 for the correction", "known_error": "Four deep acceptors' levels were 0.4 to 1.2 eV deeper than measured."}, "notes": ["Charges from +1 to −1 were calculated, in a supercell of 64 atoms whose images lie 10.2 Å apart. There, at one mean-value k-point, away from Γ, VASP relaxed nine defect structures with PBEsol, and then, with r²SCAN, the best at each charge that the defect held. A relaxation stops, often at its first step in the second functional, once it is predicted to gain under 4 meV more in the first or 8 meV in the second, and that gain is counted. One that runs out of steps may have up to 50 meV left. The size correction (after Kumagai and Oba) uses a static permittivity of 9.7 to 19.1 by axis.", "VASP then ran DD-RSH-CAM on four of the defect's structures and on the perfect cell, with the atoms held. Those are the states that were stable in r²SCAN or might become so, and the hybrid hasn't tested any other charge. The valence-band top is the perfect cell's highest level, moved by r²SCAN's step from its k-point to the true top, and the gap of 2.5 eV is DD-RSH-CAM's by our DFT code. DD-RSH-CAM's share of exact exchange falls from 100% at short range to 21% at long range, which is the inverse of the crystal's electronic permittivity, and is half way between at 0.4 Å.", "Only the nearest neighbours are listed, so longer bonds may be left out.", "The remaining notes are on the crystal's structure and ground state.", "r²SCAN puts Cu's and Ag's filled d levels too high, so such a compound's gap is typically 0.8 to 1.5 eV too narrow, and can close."], "caution": "Some of these results are doubtful; see the notes after them.", "structure": {"cell": {"a": 5.116, "c": 8.756}, "sites": [["Ag", "2a", 0, 0, 0], ["Cd", "4d", 0, 0.5, 0.25], ["Al", "2b", 0, 0, 0.5], ["O", "8i", 0.2011, 0.2011, 0.3854]], "relaxed_in": "r²SCAN", "starting_structure": "a calculated one from the Alexandria database"}, "values": {"host_band_gap_eV": 2.46, "stable_charges": [1, 0, -1], "transition_levels": [{"charges": "+1/0", "above_valence_band_eV": 0.23, "below_conduction_band_eV": 2.22}, {"charges": "0/-1", "above_valence_band_eV": 2.28, "below_conduction_band_eV": 0.17}]}, "ground_state": {"method": "r²SCAN", "program": "our DFT code", "energy_above_hull_meV_per_atom": 93, "magnetic_order": "none"}, "notes_on_the_results": {"notes": ["As the Fermi level rises through the gap, the defect's charge goes from +1 to 0, then −1. (+1/0) lies 0.23 eV above the valence-band top and 2.22 eV below the conduction-band bottom. (0/−1) lies 2.28 eV above the valence-band top and 0.17 eV below the conduction-band bottom.", "Counting from the valence-band top, the study from r²SCAN's energies, in HSE06's gap of 1.4 eV, has no level in the gap.", "At a charge of −1, it has 1 Al at 1.82 Å, 1 Ag at 2.11 Å and 2 Cd at 2.17 Å, where O had 1 Al at 1.77 Å, 2 Cd at 2.19 Å and 1 Ag at 2.38 Å. At a charge of 0, with one unpaired electron and 59% of the atoms' spin on one N, it has 1 Al at 1.85 Å, 1 Ag at 2.11 Å and 2 Cd at 2.20 Å, where O had 1 Al at 1.77 Å, 2 Cd at 2.19 Å and 1 Ag at 2.38 Å. At a charge of +1, it has 1 O at 1.63 Å, 1 Al at 1.85 Å, 1 Ag at 2.14 Å and 1 Cd at 2.21 Å, where O had 1 Al at 1.77 Å, 2 Cd at 2.19 Å and 1 Ag at 2.38 Å (of which 1 Cd is now 2.55 Å away), and lies 0.4 Å off the site, and one O atom has moved 1.0 Å towards the defect's site.", "At a charge of +1, DD-RSH-CAM leaves a force of 0.7 eV/Å, net of any in the perfect cell, on an atom, so that state might gain up to some tenths of an eV by relaxing.", "In the study in r²SCAN, the last hole at a charge of +1 is bound hardly more deeply, if at all, than one that traps itself in the perfect crystal, which gains 0.47 eV with its self-interaction avoided. So it may belong or pass to the host, and that charge may not be stable. In our tests on nine oxides of Zn, Cd or main-group metals, DD-RSH-CAM's gap was always wider than the measured one, by 0.7 eV on average. So this gap may be too wide, and levels may lie nearer one edge or both than is given."]}, "run_times": {"this_property": ["Our DFT code, r²SCAN DFPT permittivity and Born charges with their ground state (8 atoms, 300 k-points, 9×9×9 k-mesh for the density and further k-points of its own for the field's response): 65 s on 16 vCPUs (AMD EPYC).", "Our DFT code, RPA@r²SCAN dielectric matrix at one q-point with its ground state (8 atoms, 9 k-points, 1,028 empty bands, 150 eV screening cutoff): 25 s on 16 vCPUs (AMD EPYC).", "Our DFT code, DD-RSH-CAM single point (8 atoms, 147 k-points): 23 min on 16 vCPUs (AMD EPYC).", "Our DFT code, DD-RSH-CAM's screened stand-in single point with band energies (8 atoms, 147 k-points, bands at 2 k-points): 17 min on 16 vCPUs (AMD EPYC).", "Our DFT code, r²SCAN single point (8 atoms, 75 k-points): 6 s on 4 vCPUs (AMD EPYC).", "Our DFT code, HSE06 single point with band energies (8 atoms, 147 k-points, bands at 2 k-points): 8.9 min on 16 vCPUs (AMD EPYC).", "Our DFT code, r²SCAN single point with band energies (8 atoms, 6×6×6 k-mesh, bands at 4 k-points): 7 s on 4 vCPUs (AMD EPYC).", "Our DFT code, r²SCAN DFPT Γ-point phonons, permittivity and Born charges with their ground state (8 atoms, 300 k-points, 9×9×9 k-mesh for the density and further k-points of its own for the field's response): 67 s on 16 vCPUs (AMD EPYC).", "Our DFT code, r²SCAN DFPT Γ-point phonons with their ground state (8 atoms, 12×12×12 k-mesh): 79 s on 16 vCPUs (AMD EPYC).", "pydefect, finite-size charge corrections, 15 runs: 2 to 3 s each on 4 vCPUs (AMD EPYC), summing to 33 s.", "Its runs, timed or not, include those on the perfect crystal, and the semilocal search for the defect's structures."]}}